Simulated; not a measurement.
{"formula": "La2NiZn3", "space_group": "Pmm2", "property": "electron–phonon coupling and superconductivity", "method": {"name": "An attempt at harmonic phonons and their coupling to the electrons by linear response in r²SCAN, without spin–orbit coupling", "program": "dft", "known_error": "In our tests, several metals that have been made had an imaginary phonon in PBEsol, and of the 48 that didn't, three had one in r²SCAN."}, "structure": {"cell": {"a": 3.857, "b": 4.459, "c": 7.636}, "sites": [["La", "1a", 0, 0, 0], ["La", "1b", 0, 0.5, 0.46], ["Ni", "1c", 0.5, 0, 0.3047], ["Zn", "1c", 0.5, 0, 0.6379], ["Zn", "1d", 0.5, 0.5, 0.1437], ["Zn", "1d", 0.5, 0.5, 0.805]], "relaxed_in": "r²SCAN", "starting_structure": "a calculated one from the Alexandria database"}, "values": {"electron_phonon_coupling_lambda": null, "superconducting_temperature_K": null}, "ground_state": {"method": "r²SCAN", "program": "dft", "energy_above_hull_meV_per_atom": 34, "magnetic_order": "none"}, "notes_on_the_results": {"notes": ["No value is given. In r²SCAN it has an imaginary harmonic phonon, of 4.5i meV at q = (0.5, 0.33, 0.5) in the reciprocal axes of the cell that is given. The crystal may distort, or be held by its atoms' own motion, or the functional may be wrong. A mode this small can also come from too few k-points. In that phonon, Zn has 85% of the atoms' mean square displacement and La 15%. That displacement is 85% along a. Of the mean square motion between Zn and its nearest neighbours (Zn and Ni), nearly all is across the bonds. There were 2 runs, in which the phonons' mesh, the k-points and the Fermi surface's mesh stood for supercells of the following widths. At 12, 35 and 93 Å, some phonons came out imaginary between the calculated wavevectors. At 13, 27 and 107 Å, a calculated phonon was imaginary, at 4.5i meV."]}, "run_times": {"this_property": ["r²SCAN single point, 2 runs (6 atoms): 15 s (90 k-points) and 36 s (700 k-points) on 4 vCPUs (Intel Xeon).", "r²SCAN relaxation (6 atoms, 280 k-points, 5 steps): 35 s on 4 vCPUs (Intel Xeon).", "r²SCAN DFPT electron–phonon coupling with its ground state, Boltzmann resistivity and Eliashberg equations, completed despite an imaginary phonon (6 atoms, 324 k-points, 12-point q-mesh, 6,144-point fine k- and q-mesh): 63 min on 60 vCPUs (Intel Xeon).", "r²SCAN DFPT electron–phonon coupling with its ground state, Boltzmann resistivity and Eliashberg equations, stopped early after an imaginary phonon (6 atoms, 144 k-points, 18-point q-mesh): 4.1 min on 60 vCPUs (Intel Xeon).", "Together these used 67 vCPU-hours."]}}